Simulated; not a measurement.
{"property": "energy of a planar fault", "host": "Ge", "host_structure": "diamond-cubic", "fault": "coherent twin boundary on (1 1 1)", "condition": "+3% of normal strain", "series": ["The coherent twin boundary on (1 1 1) in diamond-cubic Ge, by normal strain"], "definition": "The energy is the excess over the perfect crystal, for each unit of the fault's area. The strain lies along the normal, with the plane's lattice held. Every functional's energy is at r²SCAN's constant normal stress, and counts the work done against that, which is most of the strain's effect, so their agreement on it says little.", "method": "r²SCAN, with plane waves and PAW, in a periodic cell of 40 atoms with no vacuum, and two boundaries in its 68 Å. The stacking defines the structure, so none was searched for. The atoms and the cell relaxed along the normal, keeping the threefold symmetry. The plane waves faded out smoothly about a cutoff of 360 eV, with Gaussian smearing of 0.01 eV, and energies are taken to zero width. It was relaxed on 7×7×1 k-points, and its energy is on 12×12×1. The DFT code's search for lower electronic states ran on each final structure, and included magnetic ones. HSE06, PBEsol and LDA repeated it as single points on r²SCAN's structures, at 300, 300 and 300 eV. The structures were scaled by 1.000 for PBEsol and 0.991 for LDA, which brings the pure host to that functional's own volume. HSE06 took the coarser mesh, and its energies add r²SCAN's change from that to the finer one. TASK gave band edges alone. There is no spin–orbit coupling, and no vibration or temperature. Neighbours are listed out to 3.00 Å, or to 1.22 times the nearest one's distance if that is more.", "known_errors": "Against measured intrinsic, I2 and single Shockley faults in 20 semiconductors, the median error was 10% (6 mJ/m²) in r²SCAN, 11% in HSE06, 18% in PBEsol and 29% in LDA. r²SCAN missed by a factor of 1.7 to 4.6 in ZnO, where it was low, and in GaN, InN, BeO, ZnS and ZnSe, where it was high. Other stackings' energies weren't checked. Cells half as long again moved 14 faults' energies by 1.2 mJ/m² (0.5%) on average, and at most by 9 (2.5%). The effect of strain or of carriers hasn't been checked against measurements.", "fault_energy_mJ_per_m2": {"r2SCAN": 28.9, "HSE06": 26.4, "PBEsol": 30.0, "LDA": 30.2}, "agreement": "The methods agree on the sign. They span 3.8, or 13% of their mean size.", "band_edges": {"about": "These are one-electron levels of the repeated cell, with no exciton. Each shift is from the perfect crystal's edge, aligned by the atoms' potentials midway between faults, and a narrowing over the gap means that the bands overlap. r²SCAN looked for the edges at the crystal's valleys and along lines of the plane's zone, and the other functionals took its best k-points, which are in the cell's first two reciprocal vectors. A share is a level's within 4 Å of a fault's middle, where 20% of the atoms lie. A level that the fault binds weakly or repels depends on the faults' spacing. A shift away from the gap comes from the repetition, and a lone fault has none. Against 12 measured falls of an exciton's energy at stacking faults, HSE06's narrowing had a median error of 23% (0.03 eV). It was within 15% for six of seven faults in 4H-SiC and 78% too large for the (4,1) fault, and 31 to 52% too small in GaN, ZnO and GaAs. Other boundaries' levels weren't checked. Cells half as long again moved five narrowings by 0.02 eV (14%) on average, and more than doubled 3C-SiC's, which is polar.", "HSE06": {"perfect_gap_eV": 0.33, "narrowing_eV": 0.004, "last_filled_level": {"shift_eV": 0.015, "share_near_a_fault": 0.29, "k_in_the_plane": [0.0, 0.0]}, "first_empty_level": {"shift_eV": 0.01, "share_near_a_fault": 0.19, "k_in_the_plane": [0.0, 0.0]}}, "TASK": {"perfect_gap_eV": 0.365, "narrowing_eV": 0.004, "last_filled_level": {"shift_eV": 0.013, "share_near_a_fault": 0.27, "k_in_the_plane": [0.0, 0.0]}, "first_empty_level": {"shift_eV": 0.009, "share_near_a_fault": 0.19, "k_in_the_plane": [0.0, 0.0]}}, "agreement_on_the_narrowing": "Every method is within 0.01 of zero."}, "at_the_fault_r2SCAN": {"energy_for_each_cell_of_the_plane_meV": 25.2, "area_of_that_cell_ang2": 13.95, "on_the_coarser_mesh_mJ_per_m2": 27.8, "expansion_along_the_normal_ang": 0.003, "layers_by_cubic_or_hexagonal_stacking": "ccccchccccccccchcccc", "nearest_inequivalent_atoms": [{"element": "Ge", "height_ang": -4.64, "stacking": "cubic", "neighbours_ang": "3 Ge at 2.473, 1 Ge at 2.509", "bader_charge_e": 0.0}, {"element": "Ge", "height_ang": -2.13, "stacking": "cubic", "neighbours_ang": "3 Ge at 2.473, 1 Ge at 2.509", "bader_charge_e": 0.0}, {"element": "Ge", "height_ang": -1.27, "stacking": "hexagonal", "neighbours_ang": "3 Ge at 2.473, 1 Ge at 2.531", "bader_charge_e": 0.0}]}, "perfect_crystal_r2SCAN": {"space_group": "Fd-3m (227)", "unstrained_cell_to_which_the_indices_refer": {"a_ang": 5.677, "b_ang": 5.677, "c_ang": 5.677, "alpha": 90.0, "beta": 90.0, "gamma": 90.0}, "bulk_modulus_at_fixed_shape_and_sites_GPa": 72, "unstrained_gap_eV": 0.36, "stress_xx_yy_zz_GPa_tension_positive": [0.6, 0.6, 4.4], "atoms": [{"element": "Ge", "neighbours_ang": "3 Ge at 2.474, 1 Ge at 2.511", "bader_charge_e": 0.0}]}, "structure_r2SCAN": {"space_group": "P6_3/mmc (194)", "cell_ang": [[4.014, 0.0, 0.0], [2.007, 3.476, 0.0], [0.0, 0.0, 67.52]], "atoms_ang": ["Ge 0.000 0.000 -0.003", "Ge 0.000 0.000 2.509", "Ge 4.014 2.317 3.372", "Ge 4.014 2.317 5.884", "Ge 2.007 1.159 6.746", "Ge 2.007 1.159 9.259", "Ge 0.000 0.000 10.121", "Ge 0.000 0.000 12.633", "Ge 4.014 2.317 13.495", "Ge 4.014 2.317 16.003", "Ge 2.007 1.159 16.867", "Ge 2.007 1.159 19.399", "Ge 4.014 2.317 20.263", "Ge 4.014 2.317 22.772", "Ge 0.000 0.000 23.633", "Ge 0.000 0.000 26.145", "Ge 2.007 1.159 27.008", "Ge 2.007 1.159 29.520", "Ge 4.014 2.317 30.382", "Ge 4.014 2.317 32.895", "Ge 0.000 0.000 33.757", "Ge 0.000 0.000 36.269", "Ge 2.007 1.159 37.132", "Ge 2.007 1.159 39.644", "Ge 4.014 2.317 40.506", "Ge 4.014 2.317 43.019", "Ge 0.000 0.000 43.881", "Ge 0.000 0.000 46.393", "Ge 2.007 1.159 47.255", "Ge 2.007 1.159 49.763", "Ge 4.014 2.317 50.627", "Ge 4.014 2.317 53.159", "Ge 2.007 1.159 54.023", "Ge 2.007 1.159 56.532", "Ge 0.000 0.000 57.393", "Ge 0.000 0.000 59.905", "Ge 4.014 2.317 60.768", "Ge 4.014 2.317 63.280", "Ge 2.007 1.159 64.142", "Ge 2.007 1.159 66.655"]}, "run_times": ["r²SCAN relaxation of the perfect crystal, in the DFT code (2 atoms): 8 s on 8 vCPUs (AMD EPYC).", "r²SCAN relaxation of a fault, with single points of it and of the perfect crystal, in the DFT code (40 atoms): 274 s on 16 vCPUs (AMD EPYC).", "HSE06 single points on r²SCAN's structures, in the DFT code (40 atoms): 26 s on one H200.", "PBEsol search for the perfect crystal's volume, in the DFT code (2 atoms): 3 s on 8 vCPUs (AMD EPYC).", "PBEsol single points on r²SCAN's structures, in the DFT code (40 atoms): 104 s on 16 vCPUs (AMD EPYC).", "LDA search for the perfect crystal's volume, in the DFT code (2 atoms): 4 s on 8 vCPUs (AMD EPYC).", "LDA single points on r²SCAN's structures, in the DFT code (40 atoms): 104 s on 16 vCPUs (AMD EPYC).", "TASK single points on r²SCAN's structures, in the DFT code (40 atoms): 314 s on 16 vCPUs (AMD EPYC)."]}